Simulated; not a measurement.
{"formula": "YUPt6", "space_group": "P4/mmm", "property": "orbital make-up of the electronic states", "method": {"name": "r²SCAN, with Löwdin's projections of the states", "program": "our DFT code", "known_error": "In our tests on 61 crystals, our DFT code and VASP agreed within 0.05 eV on a centre and 1 point on a share nine times in ten, but another choice of orbitals often changes a share by 10 to 60% of itself, and typically moves a centre by 0.1 eV, or by 0.3 for an early metal's d and 0.7 for a metal's p."}, "notes": ["Our DFT code projects the states on free atoms' orbitals, made orthogonal by Löwdin's method, and our own script averages over energy, so counts and shares are approximate.", "A shell's centre is the mean energy of the middle 80% of its filled states, over all its element's atoms, and its marks are the means around their 10% and 90% points. Its count includes its share of the bonds, so a formally empty shell has one too.", "Energies are from the Fermi level, and states are counted down to −12 eV, or −17 for Y 4d and U 6d. A shell may have gaps between its marks, so its centre is a mean and needn't be a level. Weight in a distant band can pull a mark far out, and the centre too.", "In reality the 5f states of U are much changed by spin–orbit coupling and by correlation, which are left out, so their figures are only a rough guide.", "Densities of states are of both spins, and are converged to about 5%, except beside narrow peaks and in dips. Those at the Fermi level are averaged over about 0.1 eV, so beside a steep edge they take in its tail.", "The rest of the states lies in shells that aren't named, such as most elements' outer s, or in no orbital, as between the atoms. Most metals' empty p shells aren't projected on, so their neighbours' counts and shares take in part of that weight.", "The d shells of Y and U are wide enough to take in part of the neighbours' states, so their weight in the filled states and at the Fermi level can be too high.", "These states are calculated without spin–orbit coupling, which would split Pt 5d.", "The remaining notes are on the crystal's structure and ground state.", "A partly filled 5f shell has several states in r²SCAN, and a calculation can end in one that is up to 0.1 eV per atom above the lowest, with another gap and another ranking of the magnetic orders. In our tests, r²SCAN's volumes for metals with moments on uranium ran from 4% too small to 7% too large.", "DFT can miss strong correlation in the 5f bands of uranium, so the real states at the Fermi level may be quite different.", "r²SCAN can give a metal moments that are too large, or that the real one lacks, and can choose the wrong order."], "caution": "The crystal's structure or ground state is in some doubt; see the notes after the results.", "structure": {"cell": {"a": 4.121, "c": 8.234}, "sites": [["Y", "1a", 0, 0, 0], ["U", "1b", 0, 0, 0.5], ["Pt", "1c", 0.5, 0.5, 0], ["Pt", "1d", 0.5, 0.5, 0.5], ["Pt", "4i", 0, 0.5, 0.2522]], "relaxed_in": "r²SCAN", "starting_structure": "a calculated one from the Alexandria database"}, "values": {"filled_shells": {"Y 4d": {"electrons_per_atom": 2.1, "centre_eV": -3.51, "lower_mark_eV": -5.7, "upper_mark_eV": -0.9}, "U 6d": {"electrons_per_atom": 3.0, "centre_eV": -4.12, "lower_mark_eV": -6.2, "upper_mark_eV": -1.1}, "U 5f": {"electrons_per_atom": 2.8, "centre_eV": -1.5, "lower_mark_eV": -4.1, "upper_mark_eV": -0.1}, "Pt 5d": {"electrons_per_atom": 8.9, "centre_eV": -3.31, "lower_mark_eV": -5.3, "upper_mark_eV": -1.2}}, "states_at_the_fermi_level_per_eV_per_atom": 0.62, "mean_states_per_eV_per_atom_in_ranges_from_the_fermi_level": {"−1.5 to 0 eV": 0.85, "−0.3 to 0 eV": 0.86, "0 to 0.3 eV": 0.32, "0 to 1.5 eV": 0.7}, "shares_at_the_fermi_level_percent": {"U 5f": 45, "Pt 5d": 42, "U 6d": 3, "Y 4d": 2, "the rest": 8}, "states_at_the_fermi_level_per_eV_per_atom_of_its_element": {"Y 4d": 0.11, "U 6d": 0.14, "U 5f": 2.21, "Pt 5d": 0.35}}, "ground_state": {"method": "r²SCAN", "program": "our DFT code", "energy_above_hull_meV_per_atom": 0, "magnetic_order": "ferromagnetic", "kind_of_order_is_decided_in_this_method": false}, "notes_on_the_results": {"notes": ["Within 1.5 eV of the Fermi level the density of states, per eV and atom and averaged over about 0.1 eV, is highest (2.80) at the upper end of that range. Within 1.5 eV of the Fermi level it is lowest (0.23) at +0.25 eV.", "The remaining notes are on the crystal's structure and ground state.", "The ground state's moments on uranium are the spins alone, without the orbital moments that spin–orbit coupling brings. The real moments on uranium, and their order, may be quite different, and in many such metals they vanish.", "The magnetic order is undecided, since the states that were compared may fill their orbitals differently."]}, "run_times": {"this_property": ["Our DFT code, r²SCAN single point with density of states (8 atoms, 405 k-points, 2,048-point k-mesh for the density of states, spin-polarised): 61 s on 16 vCPUs (Intel Xeon)."]}}